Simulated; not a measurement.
{"formula": "GaTe", "space_group": "P6_3/mmc", "property": "doping limits", "method": {"name": "r²SCAN+rVV10 supercells of the charged native defects, at one k-point, corrected for their size, and set against HSE06's band edges", "program": "VASP 6.6.1, with our DFT code for the band edges and the permittivity, and pydefect 0.10.1 for the correction", "known_error": "Where two crystals' limits differed by 0.75 eV or more, the one with the lower value had reached the higher measured carrier density in 26 of 26 p-type pairs, mostly against three oxides, and 36 of 47 n-type ones, and in wide gaps the limits can be too hopeful by 0.7 eV or more."}, "notes": ["The limits are from vacancies of Ga and Te; the vacancy of a whole Ga₂ group; interstitial Ga and Te; the antisites Ga on Te and Te on Ga. Net charges are in brackets, with any spin. The elements' usual charges are no guide here, so each is taken with its electrons paired at growing charges of both signs, up to one that is too great for it, and beyond 4 only as far as its ions' full charges lead. Unpaired electrons are tried where one of those states has a level for them. A listed state needn't be the defect's stable one anywhere in the gap, and at a high charge may include carriers that the host traps beside it. A defect that rebuilds its bonds in a way that wasn't calculated may cost less, which would make a limit too hopeful. No group was calculated as an interstitial. The supercell has 56 atoms, and its images lie 10.8 Å apart. There, at one mean-value k-point, away from Γ, VASP relaxed 88 defect structures with PBEsol, and then, with r²SCAN+rVV10, each defect's best at each charge that it held. A relaxation stops, often at its first step in the second functional, once it is predicted to gain under 4 meV more in the first or 8 meV in the second, and that gain is counted. One that runs out of steps may have up to 50 meV left. The size correction (after Kumagai and Oba) uses a static permittivity of 7.1 to 11.5 by axis.", "A limit is the Fermi level at which the first of these native defects costs nothing, and says nothing of whether a dopant dissolves or is shallow.", "The remaining notes are on the crystal's structure and ground state.", "Without spin–orbit coupling, a narrow gap in r²SCAN+rVV10 of a compound of Sb, Te, Hg or Tl can be too wide as well as too narrow."], "values": {"host_band_gap_eV": 0.89, "p_type_limit_above_valence_band_eV": -1.21, "n_type_limit_below_conduction_band_eV": -0.49, "growth_for_these_limits": "the best for each doping"}, "structure": {"cell": {"a": 4.068, "c": 16.986}, "sites": [["Ga", "4f", "1/3", "2/3", 0.1786], ["Te", "4f", "1/3", "2/3", 0.6044]], "relaxed_in": "r²SCAN+rVV10", "starting_structure": "a calculated one from the Materials Project"}, "ground_state": {"method": "r²SCAN+rVV10", "program": "our DFT code", "energy_above_hull_meV_per_atom": 0, "magnetic_order": "none"}, "notes_on_the_results": {"notes": ["Aligned by the mean electrostatic potential, HSE06's valence-band top lies 0.16 eV below r²SCAN+rVV10's, and its conduction-band bottom 0.25 eV above r²SCAN+rVV10's, whose gap is 0.48 eV with the supercell's settings. These values leave out spin–orbit coupling, which narrows the ground state's gap by 0.09 eV. The chemical potentials are bounded by the crystal's competing phases, calculated in our DFT code with r²SCAN+rVV10 at 0 K. Any lower form of its own formula is ignored.", "p-type limit: −1.21 eV, counted from the valence-band top into the gap, and so inside the band. Only with the Fermi level there would interstitial Ga (+) and interstitial Te (4+) cost nothing. This is in the growth that favours p-type doping most, with chemical potentials, counted from the elements at 0 K, of −0.45 eV for Ga and −0.37 eV for Te.", "In that growth, with the Fermi level at the valence-band top, the formation energies, in the order in which the donors would pin it, are 1.21 eV for interstitial Ga (+), 4.86 eV for interstitial Te (4+), 4.00 eV for interstitial Te (3+, spin 1/2), 4.29 eV for interstitial Ga (3+), 3.28 eV for interstitial Te (2+), 3.37 eV for the Te vacancy (2+), 3.68 eV for interstitial Ga (2+, spin 1/2), 2.33 eV for the Ga vacancy (+), 2.61 eV for Te on Ga (+) and 3.19 eV for Ga on Te (+). Where a defect costs more at a greater charge, by these energies it never takes that charge with the Fermi level in the gap. For interstitial Te (+) there is only a rough estimate from PBEsol, by which it would pin the Fermi level later. Interstitial Ga (+) has 6 Te at 3.00 to 3.03 Å.", "n-type limit: −0.49 eV, counted from the conduction-band bottom into the gap, and so inside the band. Only with the Fermi level there would the Ga vacancy (3−) and Ga on Te (3−) cost nothing. This is in the growth that favours n-type doping most, with chemical potentials, counted from the elements at 0 K, of −0.03 eV for Ga and −0.79 eV for Te.", "In that growth, with the Fermi level at the conduction-band bottom, the formation energies, in the order in which the acceptors would pin it, are 1.46 eV for the Ga vacancy (3−), 1.46 eV for Ga on Te (3−), 1.27 eV for the Ga vacancy (2−, spin 1/2), 1.35 eV for the Te vacancy (2−), 1.36 eV for Ga on Te (2−, spin 1/2), 2.73 eV for the Ga₂ vacancy (4−), 0.74 eV for Ga on Te (−), 2.61 eV for the Ga₂ vacancy (3−, spin 1/2), 3.03 eV for Te on Ga (3−), 1.25 eV for the Ga vacancy (−), 2.64 eV for Te on Ga (2−, spin 1/2), 2.74 eV for the Ga₂ vacancy (2−, spin 1), 3.10 eV for interstitial Te (2−), 1.56 eV for the Te vacancy (−, spin 1/2), 2.31 eV for interstitial Ga (−), 2.42 eV for Te on Ga (−), 3.25 eV for interstitial Te (−, spin 1/2) and 3.42 eV for the Ga₂ vacancy (−, spin 3/2). Where a defect costs more at a greater charge, by these energies it never takes that charge with the Fermi level in the gap. Around the Ga vacancy (3−), one Ga atom nearby moves 1.2 Å, to lie between two empty sites, and then has 6 Te at 3.25 to 3.35 Å.", "The Ga vacancy (3+), the Ga vacancy (2+), the Te vacancy (4+), the Te vacancy (+), the Te vacancy (3+), the Ga₂ vacancy (2+), the Ga₂ vacancy (+), Ga on Te (3+), Ga on Te (2+), Te on Ga (3+) and Te on Ga (2+) are left out, since each doesn't hold that charge here, and takes electrons from the valence band or from distant atoms. The Te vacancy (4−), the Te vacancy (3−), the Ga₂ vacancy (6−), the Ga₂ vacancy (5−), interstitial Ga (3−), interstitial Ga (2−), interstitial Te (4−), interstitial Te (3−), Te on Ga (5−) and Te on Ga (4−) are left out, since each doesn't hold that charge here, and gives electrons to the conduction band or to distant atoms. Whether a defect holds a charge was tested only in PBEsol or r²SCAN, so a state that is left out might be held with the Fermi level between r²SCAN's band edge and HSE06's. Both limits lie beyond r²SCAN's own band edges, so such a state could pin the Fermi level sooner. A hole or an electron in a wide orbital that is made of a band's own states is taken to move with that band's edge from r²SCAN to HSE06. The formation energies above include that change, which is 0.31 eV for the Ga vacancy (+), 0.31 eV for interstitial Te (4+), 0.16 eV for interstitial Te (3+, spin 1/2), 0.31 eV for Ga on Te (+), 0.51 eV for interstitial Ga (−) and 0.25 eV for Ga on Te (2−, spin 1/2). Far inside a band, a charge state that wasn't calculated can form first. So may one that the defect doesn't hold at the band's edge. Such a limit can therefore be too hopeful, by up to about 1 eV."]}, "run_times": {"this_property": ["Our DFT code, r²SCAN single point, 2 runs (8 atoms): 8 s (72 k-points) and 10 s (243 k-points) on 4 vCPUs (AMD EPYC).", "Our DFT code, r²SCAN single point with band energies, 4 runs (8 atoms): from 7 s (98 k-points, bands at 4 k-points) to 18 s (128 k-points, bands at 79 k-points) on 4 vCPUs (AMD EPYC), summing to 44 s.", "Our DFT code, HSE06 single point with band energies (8 atoms, 98 k-points, bands at 1 k-point): 41 s on 16 vCPUs (AMD EPYC).", "Our DFT code, r²SCAN DFPT Γ-point phonons, permittivity and Born charges with their ground state (8 atoms, 128 k-points, 432-point k-mesh for the density and further k-points of its own for the field's response): 47 s on 16 vCPUs (AMD EPYC).", "pydefect, finite-size charge corrections, 121 runs: 2 to 3 s each on 4 vCPUs, summing to 4.3 min.", "Its runs, timed or not, include those on the perfect crystal, and any on an element, but not those behind its hull of competing phases."]}}